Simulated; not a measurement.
{"material": "ErBi on AlN(000-1)", "family": "contacts to nitride semiconductors", "design": {"semiconductor": "AlN", "face": "(000-1)", "contact": "ErBi"}, "name": "ErBi on AlN(000-1)", "semiconductor": "AlN", "semiconductor_face": "(000-1)", "contact": "ErBi", "contact_structure": "relaxed from COD 1539423", "contact_space_group": "Fm-3m", "spin": "none, so any magnetic order is left out", "terminating_element": null, "segregated_element": null, "method": "Periodic cells of alternating semiconductor and contact, each with two interfaces and its own orientation of the contact, which takes the strain. The learned potential PET-MAD chose each cell's endings and arrangement. Our DFT code then relaxed all but the semiconductor's middle in r²SCAN (PAW, 480 eV). A barrier joins r²SCAN's Fermi level to the bulk's HSE06 band edges through the electrostatic potential in that middle, with spin–orbit coupling in the valence edge. It is the named face's, and the interface energy is the mean of that face's and the opposite one's. The interface energy is against the bulk semiconductor and the strained contact, whose strain energy is the learned potential's, at the chemical potentials given, which are in the middle of any range that is left free, and against the pure element for any added atoms. That with no reservoir has each cell at the potentials that favour it least, of those that the two crystals allow. A relaxation has settled once its forces are under 0.12 eV/Å and the next step promises under 0.03 eV, or once they are under 0.35 eV/Å and two steps have gained under 0.03 eV.", "check_against_measurements": {"summary": "This method failed its comparison with measurements on such contacts. Against published electron barriers of 13 contacts on GaN and AlN, it was 1.16 eV off (root mean square), though studies of n-type and p-type layers differ by more than that among themselves. Within one study, the difference between two contacts was 1.00 eV off, which is worse than the 0.42 eV of predicting none. AlGaN₂, BN, most compounds and interface energies are unchecked. That comparison came before the search was made to favour stoichiometric faces, and a rerun of most of its cases was still worse than predicting none. The calculated gaps of GaN and AlN are 3.15 and 5.61 eV, against a measured 3.43 (Liu et al., MRS Proceedings) and 6.02 (Physical Review B 82, 075208, 2010). So these values are this method's, and aren't known to be a real contact's.", "properties": {}}, "known_limit": "Where our DFT code holds a lanthanide's 4f shell in the core, it uses pslibrary's PAW files with an added f projector. That projector was set by agreement with VASP, so a repeat in VASP isn't wholly independent.", "notes": ["with one cell, the barrier is that of the arrangement found, and another search could give a different one", "on this polar face the barrier is rough, as the potential's slope in the semiconductor's middle is followed in a straight line to the face", "the 4f electrons of Er are held in the core, as for a trivalent atom", "every interface is clean and at 0 K; the search lets the outer 3 to 4 Å of each crystal mix, which for a reactive metal can take up most or all of the contact, as that may be only 11 Å thick", "the search is short and can miss the lowest arrangement, and the barriers have no image lowering or band bending", "the k-mesh is shifted to leave out the zone's centre, so states at a band's very edge aren't sampled; a negative barrier means that the Fermi level lies in the band, and its size is rough", "VASP supplied the band edges' small steps from the k-mesh to the true extrema, and the spin–orbit shift", "the learned potential was given Y in place of Er", "in choosing the cells, any more or less N than a stoichiometric face has was priced at whichever end of the semiconductor's range of chemical potentials favours it least", "the search could add or remove outer atoms, so the element that meets the contact needn't be the one that usually ends this face"], "electron_barrier_eV": 2.89, "hole_barrier_eV": 2.72, "hse06_band_gap_eV": 5.61, "interface_energy_J_per_m2": 1.06, "interface_energy_with_no_reservoir_J_per_m2": 1.64, "values_are": "means over the cells", "cells_without_a_result": 0, "barrier_standard_error_eV": 0.27, "barrier_standard_error_is": "from the 0.27 eV by which such a contact's cells usually scatter", "chemical_potentials_against_the_elements_eV": {"Al": -1.63, "N": -1.63, "Er": -1.06, "Bi": -1.06}, "cells": [{"contact_face": "(111)", "contact_strains_percent": [5.4, 5.4], "area_angstrom2": 75.2, "formula": "Al79Bi16Er18N81", "electron_barrier_eV": 2.89, "hole_barrier_eV": 2.72, "interface_energy_J_per_m2": 1.06, "rough_electron_barrier_at_the_opposite_face_eV": 2.21, "k_mesh": [4, 4, 1], "largest_force_eV_per_angstrom": 0.019, "relaxation_settled": true, "thickest_mixed_layer_angstrom": 0.0, "contact_atoms": 34, "contact_atoms_over_3.6_angstrom_from_the_semiconductors": 24, "structure_from_the_learned_potential": {"lattice_angstrom": [[9.318, 0.0, 0.0], [4.659, 8.069, 0.0], [-0.893, -1.411, 37.351]], "species": ["Bi", "Bi", "Bi", "Bi", "Er", "Er", "Al", "Al", "Al", "Al", "Al", "Al", "Al", "N", "N", "N", "N", "N", "N", "N", "N", "N", "Al", "Al", "Al", "Al", "Al", "Al", "Al", "Al", "Al", "N", "N", "N", "N", "N", "N", "N", "N", "N", "Al", "Al", "Al", "Al", "Al", "Al", "Al", "Al", "Al", "N", "N", "N", "N", "N", "N", "N", "N", "N", "Al", "Al", "Al", "Al", "Al", "Al", "Al", "Al", "Al", "N", "N", "N", "N", "N", "N", "N", "N", "N", "Al", "Al", "Al", "Al", "Al", "Al", "Al", "Al", "Al", "N", "N", "N", "N", "N", "N", "N", "N", "N", "Al", "Al", "Al", "Al", "Al", "Al", "Al", "Al", "Al", "N", "N", "N", "N", "N", "N", "N", "N", "N", "Al", "Al", "Al", "Al", "Al", "Al", "Al", "Al", "Al", "N", "N", "N", "N", "N", "N", "N", "N", "N", "Al", "Al", "Al", "Al", "Al", "Al", "Al", "Al", "Al", "N", "N", "N", "N", "N", "N", "N", "N", "N", "Al", "Al", "Al", "Al", "Al", "Al", "Al", "Al", "Al", "N", "N", "N", "N", "N", "N", "N", "N", "N", "Er", "Er", "Er", "Er", "Bi", "Bi", "Bi", "Bi", "Er", "Er", "Er", "Er", "Bi", "Bi", "Bi", "Bi", "Er", "Er", "Er", "Er", "Bi", "Bi", "Bi", "Bi", "Er", "Er", "Er", "Er"], "cartesian_positions_angstrom": [[7.756, 2.689, -13.024], [3.1, 2.635, -12.818], [10.046, 6.748, -12.824], [5.477, 6.749, -12.817], [3.103, 5.377, -10.949], [3.106, 0.0, -10.911], [7.766, 2.69, -10.318], [10.867, 8.043, -10.154], [4.636, 2.7, -10.149], [9.339, 5.398, -10.155], [4.664, 8.043, -10.15], [6.192, 5.397, -10.151], [1.578, 2.699, -10.15], [7.765, 0.886, -9.714], [9.328, 3.593, -9.715], [6.203, 3.593, -9.714], [4.74, 0.943, -9.679], [7.765, 6.184, -9.679], [1.473, 0.943, -9.679], [4.677, 6.286, -9.596], [10.853, 6.286, -9.595], [3.107, 3.565, -9.594], [4.653, 0.893, -7.764], [7.765, 6.284, -7.764], [1.56, 0.893, -7.764], [7.765, 0.895, -7.742], [6.211, 3.588, -7.741], [9.32, 3.588, -7.743], [4.637, 6.264, -7.716], [10.893, 6.264, -7.716], [3.106, 3.612, -7.715], [7.765, 2.689, -7.206], [3.106, -0.0, -7.193], [6.213, 0.004, -7.184], [6.215, 5.377, -7.184], [9.315, 5.377, -7.184], [9.317, 0.004, -7.184], [10.867, 2.688, -7.184], [4.664, 2.688, -7.184], [3.106, 5.379, -7.124], [0.002, 0.002, -5.264], [10.87, 2.687, -5.264], [12.424, 5.38, -5.236], [7.766, 8.069, -5.271], [4.661, 2.687, -5.264], [6.216, 5.38, -5.264], [10.87, 8.071, -5.264], [7.766, 2.69, -5.268], [9.316, 5.38, -5.264], [7.765, 0.898, -4.695], [9.316, 3.585, -4.695], [10.865, 6.278, -4.686], [1.554, 0.895, -4.692], [3.106, 3.58, -4.686], [4.664, 6.278, -4.686], [4.658, 0.895, -4.692], [6.214, 3.585, -4.695], [7.765, 6.277, -4.692], [7.765, 0.897, -2.781], [9.318, 3.586, -2.781], [10.871, 6.276, -2.781], [1.553, 0.897, -2.781], [3.106, 3.586, -2.781], [4.659, 6.276, -2.781], [4.659, 0.897, -2.781], [6.212, 3.586, -2.781], [7.765, 6.276, -2.781], [0.0, 0.0, -2.193], [10.871, 2.69, -2.193], [12.424, 5.38, -2.193], [7.765, 8.069, -2.193], [4.659, 2.69, -2.193], [6.212, 5.38, -2.193], [10.871, 8.069, -2.193], [7.765, 2.69, -2.193], [9.318, 5.38, -2.193], [0.0, 0.0, -0.294], [10.871, 2.69, -0.294], [12.424, 5.38, -0.294], [7.765, 8.069, -0.294], [4.659, 2.69, -0.294], [6.212, 5.38, -0.294], [10.871, 8.069, -0.294], [7.765, 2.69, -0.294], [9.318, 5.38, -0.294], [7.765, 0.897, 0.294], [9.318, 3.586, 0.294], [10.871, 6.276, 0.294], [1.553, 0.897, 0.294], [3.106, 3.586, 0.294], [4.659, 6.276, 0.294], [4.659, 0.897, 0.294], [6.212, 3.586, 0.294], [7.765, 6.276, 0.294], [7.765, 0.897, 2.193], [9.318, 3.586, 2.193], [10.871, 6.276, 2.193], [1.553, 0.897, 2.193], [3.106, 3.586, 2.193], [4.659, 6.276, 2.193], [4.659, 0.897, 2.193], [6.212, 3.586, 2.193], [7.765, 6.276, 2.193], [0.0, 0.0, 2.781], [10.871, 2.69, 2.781], [12.424, 5.38, 2.781], [7.765, 8.069, 2.781], [4.659, 2.69, 2.781], [6.212, 5.38, 2.781], [10.871, 8.069, 2.781], [7.765, 2.69, 2.781], [9.318, 5.38, 2.781], [0.0, -0.0, 4.677], [10.863, 2.691, 4.676], [12.418, 5.388, 4.676], [7.763, 8.061, 4.675], [4.656, 2.688, 4.677], [6.219, 5.389, 4.674], [10.875, 8.059, 4.676], [7.777, 2.69, 4.674], [9.321, 5.381, 4.694], [7.764, 0.894, 5.276], [9.321, 3.59, 5.303], [10.87, 6.275, 5.313], [1.553, 0.896, 5.278], [3.092, 3.595, 5.252], [4.657, 6.276, 5.276], [4.66, 0.88, 5.252], [6.222, 3.592, 5.234], [7.77, 6.276, 5.303], [6.23, 3.597, 7.1], [4.661, 0.866, 7.129], [3.081, 3.604, 7.13], [7.763, 0.894, 7.168], [4.656, 6.275, 7.168], [1.552, 0.896, 7.171], [7.778, 6.274, 7.217], [9.323, 3.598, 7.218], [10.868, 6.274, 7.235], [4.658, 2.688, 7.59], [7.75, 2.69, 7.753], [6.205, 5.366, 7.753], [13.974, 8.068, 7.772], [1.567, 2.68, 7.791], [3.105, 0.016, 7.79], [6.214, 0.016, 7.803], [3.121, 5.373, 7.804], [9.32, 5.38, 7.858], [4.665, 2.691, 9.396], [7.688, 2.703, 9.634], [6.187, 5.305, 9.635], [13.953, 8.055, 9.66], [3.133, 0.053, 9.688], [1.613, 2.684, 9.69], [6.21, 0.069, 9.714], [3.166, 5.343, 9.717], [9.312, 5.375, 9.825], [6.118, 3.532, 10.24], [4.654, 1.001, 10.264], [3.195, 3.53, 10.265], [7.7, 6.303, 10.288], [9.308, 3.516, 10.289], [10.922, 6.306, 10.317], [4.708, 6.302, 10.366], [7.811, 0.924, 10.367], [1.495, 0.862, 10.418], [6.402, 6.92, 12.004], [9.188, 2.089, 12.008], [4.573, 2.648, 12.016], [11.63, 6.724, 12.387], [9.17, 5.3, 13.836], [2.236, 1.299, 14.02], [4.539, 5.276, 14.046], [6.831, 1.305, 14.047], [11.428, 3.998, 15.68], [13.879, 8.015, 15.75], [6.96, 4.022, 15.68], [9.173, 7.902, 15.686], [4.534, 2.624, 17.444], [6.861, 6.656, 17.517], [9.19, 2.622, 17.523], [11.528, 6.661, 17.512], [9.213, 5.31, 19.24], [6.827, 1.292, 19.214], [4.522, 5.263, 19.227], [2.247, 1.31, 19.231], [11.521, 3.968, 21.003], [13.847, 8.008, 20.961], [6.869, 3.958, 20.989], [9.202, 8.004, 20.994], [6.854, 6.658, 22.612], [4.545, 2.618, 22.785], [11.542, 6.673, 22.775], [9.187, 2.601, 22.777]]}, "structure_relaxed_in_r2scan": {"lattice_angstrom": [[9.318, 0.0, 0.0], [4.659, 8.069, 0.0], [-0.917, -1.423, 37.052]], "species": ["Bi", "Bi", "Bi", "Bi", "Er", "Er", "Al", "Al", "Al", "Al", "Al", "Al", "Al", "N", "N", "N", "N", "N", "N", "N", "N", "N", "Al", "Al", "Al", "Al", "Al", "Al", "Al", "Al", "Al", "N", "N", "N", "N", "N", "N", "N", "N", "N", "Al", "Al", "Al", "Al", "Al", "Al", "Al", "Al", "Al", "N", "N", "N", "N", "N", "N", "N", "N", "N", "Al", "Al", "Al", "Al", "Al", "Al", "Al", "Al", "Al", "N", "N", "N", "N", "N", "N", "N", "N", "N", "Al", "Al", "Al", "Al", "Al", "Al", "Al", "Al", "Al", "N", "N", "N", "N", "N", "N", "N", "N", "N", "Al", "Al", "Al", "Al", "Al", "Al", "Al", "Al", "Al", "N", "N", "N", "N", "N", "N", "N", "N", "N", "Al", "Al", "Al", "Al", "Al", "Al", "Al", "Al", "Al", "N", "N", "N", "N", "N", "N", "N", "N", "N", "Al", "Al", "Al", "Al", "Al", "Al", "Al", "Al", "Al", "N", "N", "N", "N", "N", "N", "N", "N", "N", "Al", "Al", "Al", "Al", "Al", "Al", "Al", "Al", "Al", "N", "N", "N", "N", "N", "N", "N", "N", "N", "Er", "Er", "Er", "Er", "Bi", "Bi", "Bi", "Bi", "Er", "Er", "Er", "Er", "Bi", "Bi", "Bi", "Bi", "Er", "Er", "Er", "Er", "Bi", "Bi", "Bi", "Bi", "Er", "Er", "Er", "Er"], "cartesian_positions_angstrom": [[7.758, 2.684, -12.98], [3.112, 2.633, -12.753], [10.048, 6.757, -12.756], [5.49, 6.756, -12.757], [3.104, 5.379, -10.863], [3.109, 0.001, -10.863], [7.764, 2.689, -10.309], [10.861, 8.035, -10.186], [4.625, 2.699, -10.184], [9.343, 5.404, -10.185], [4.667, 8.037, -10.179], [6.188, 5.403, -10.179], [1.587, 2.699, -10.183], [7.764, 0.879, -9.717], [9.332, 3.595, -9.719], [6.196, 3.595, -9.717], [4.742, 0.944, -9.678], [7.765, 6.182, -9.68], [1.472, 0.944, -9.68], [4.678, 6.287, -9.582], [10.851, 6.287, -9.58], [3.106, 3.565, -9.579], [4.657, 0.895, -7.78], [7.765, 6.279, -7.781], [1.556, 0.895, -7.781], [7.764, 0.89, -7.769], [6.206, 3.589, -7.768], [9.323, 3.59, -7.77], [4.637, 6.264, -7.721], [10.892, 6.264, -7.72], [3.106, 3.612, -7.72], [7.765, 2.69, -7.208], [3.106, -0.0, -7.191], [6.213, 0.006, -7.173], [6.216, 5.376, -7.175], [9.313, 5.375, -7.174], [9.316, 0.006, -7.175], [10.864, 2.688, -7.174], [4.664, 2.688, -7.173], [3.106, 5.38, -7.106], [0.001, 0.003, -5.27], [10.868, 2.687, -5.27], [12.424, 5.38, -5.235], [7.765, 8.069, -5.28], [4.661, 2.687, -5.27], [6.215, 5.379, -5.27], [10.87, 8.073, -5.269], [7.765, 2.69, -5.282], [9.314, 5.379, -5.27], [7.765, 0.9, -4.688], [9.315, 3.585, -4.688], [10.864, 6.28, -4.678], [1.555, 0.896, -4.686], [3.106, 3.579, -4.678], [4.665, 6.28, -4.678], [4.657, 0.896, -4.685], [6.215, 3.585, -4.688], [7.765, 6.278, -4.686], [7.765, 0.897, -2.781], [9.318, 3.586, -2.781], [10.871, 6.276, -2.781], [1.553, 0.897, -2.781], [3.106, 3.586, -2.781], [4.659, 6.276, -2.781], [4.659, 0.897, -2.781], [6.212, 3.586, -2.781], [7.765, 6.276, -2.781], [0.0, 0.0, -2.193], [10.871, 2.69, -2.193], [12.424, 5.38, -2.193], [7.765, 8.069, -2.193], [4.659, 2.69, -2.193], [6.212, 5.38, -2.193], [10.871, 8.069, -2.193], [7.765, 2.69, -2.193], [9.318, 5.38, -2.193], [0.0, 0.0, -0.294], [10.871, 2.69, -0.294], [12.424, 5.38, -0.294], [7.765, 8.069, -0.294], [4.659, 2.69, -0.294], [6.212, 5.38, -0.294], [10.871, 8.069, -0.294], [7.765, 2.69, -0.294], [9.318, 5.38, -0.294], [7.765, 0.897, 0.294], [9.318, 3.586, 0.294], [10.871, 6.276, 0.294], [1.553, 0.897, 0.294], [3.106, 3.586, 0.294], [4.659, 6.276, 0.294], [4.659, 0.897, 0.294], [6.212, 3.586, 0.294], [7.765, 6.276, 0.294], [7.765, 0.897, 2.193], [9.318, 3.586, 2.193], [10.871, 6.276, 2.193], [1.553, 0.897, 2.193], [3.106, 3.586, 2.193], [4.659, 6.276, 2.193], [4.659, 0.897, 2.193], [6.212, 3.586, 2.193], [7.765, 6.276, 2.193], [0.0, 0.0, 2.781], [10.871, 2.69, 2.781], [12.424, 5.38, 2.781], [7.765, 8.069, 2.781], [4.659, 2.69, 2.781], [6.212, 5.38, 2.781], [10.871, 8.069, 2.781], [7.765, 2.69, 2.781], [9.318, 5.38, 2.781], [-0.0, 0.0, 4.684], [10.864, 2.693, 4.681], [12.417, 5.388, 4.682], [7.764, 8.062, 4.681], [4.656, 2.688, 4.685], [6.219, 5.389, 4.681], [10.874, 8.06, 4.682], [7.776, 2.691, 4.681], [9.322, 5.382, 4.699], [7.764, 0.896, 5.266], [9.322, 3.592, 5.294], [10.872, 6.277, 5.307], [1.555, 0.898, 5.267], [3.094, 3.596, 5.247], [4.657, 6.276, 5.266], [4.661, 0.882, 5.247], [6.222, 3.592, 5.225], [7.771, 6.277, 5.294], [6.23, 3.598, 7.101], [4.663, 0.866, 7.137], [3.082, 3.606, 7.137], [7.762, 0.895, 7.168], [4.656, 6.274, 7.168], [1.555, 0.898, 7.168], [7.781, 6.276, 7.219], [9.326, 3.6, 7.219], [10.87, 6.276, 7.242], [4.658, 2.689, 7.575], [7.753, 2.692, 7.729], [6.208, 5.369, 7.729], [13.977, 8.07, 7.745], [1.566, 2.68, 7.778], [3.104, 0.016, 7.777], [6.216, 0.015, 7.795], [3.121, 5.376, 7.796], [9.321, 5.382, 7.853], [4.665, 2.694, 9.387], [7.686, 2.709, 9.619], [6.189, 5.302, 9.619], [13.951, 8.055, 9.636], [3.136, 0.055, 9.689], [1.615, 2.688, 9.69], [6.216, 0.072, 9.728], [3.17, 5.348, 9.729], [9.307, 5.374, 9.842], [6.118, 3.532, 10.205], [4.655, 1.006, 10.244], [3.199, 3.528, 10.244], [7.694, 6.304, 10.274], [9.306, 3.512, 10.273], [10.921, 6.306, 10.322], [4.72, 6.305, 10.321], [7.82, 0.936, 10.32], [1.488, 0.859, 10.396], [6.364, 6.922, 11.943], [9.173, 2.055, 11.946], [4.567, 2.635, 11.988], [11.519, 6.654, 12.408], [9.112, 5.26, 13.759], [2.23, 1.291, 13.931], [4.492, 5.252, 13.934], [6.794, 1.269, 13.935], [11.41, 3.963, 15.575], [13.856, 7.996, 15.648], [6.89, 3.984, 15.564], [9.131, 7.9, 15.582], [4.504, 2.602, 17.323], [6.832, 6.628, 17.348], [9.155, 2.605, 17.356], [11.504, 6.643, 17.373], [9.184, 5.296, 19.076], [6.811, 1.272, 19.029], [4.497, 5.261, 19.046], [2.204, 1.283, 19.074], [11.496, 3.948, 20.828], [13.826, 7.994, 20.803], [6.848, 3.947, 20.82], [9.182, 7.994, 20.808], [6.838, 6.649, 22.372], [4.53, 2.616, 22.57], [11.52, 6.656, 22.562], [9.16, 2.594, 22.55]]}}], "notes_on_the_results": {"notes": ["the search could add or remove atoms at the chemical potentials given, as if from a reservoir, and the interface energy includes what that gained; had the two crystals been their only source, with pure elements left over, the same cells would give 1.64 J/m², or less if those elements reacted in turn"]}, "run_times": ["structure search with the learned potential PET-MAD (194 atoms): 1,096 s on 16 vCPUs (AMD EPYC).", "r²SCAN relaxation in our DFT code (194 atoms): 625 s on 16 vCPUs (Intel Xeon).", "r²SCAN single point in our DFT code (194 atoms): 699 s on 16 vCPUs (Intel Xeon)."]}